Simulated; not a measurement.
{"formula": "RhIrPt6", "space_group": "P4/mmm", "property": "electric field gradients and quadrupole couplings", "method": {"name": "r²SCAN", "program": "dft", "known_error": "These runs use's own PAW data, which differ from the ground state's."}, "notes": ["The gradients are for atoms at rest. Vzz is the tensor's principal value of largest size. A coupling is the size of eQVzz/h, for the isotope's tabulated quadrupole moment Q (Stone, IAEA, INDC(NDS)-0833, 2021). A site's number counts its element's sites in the structure's order.", "Spin–orbit coupling is left out, which can move the gradients at and beside Ir and Pt. In our tests it moved some heavy elements' by next to nothing, and Bi's in Bi₂Se₃ by over half."], "caution": "Some of these results are doubtful; see the notes after them.", "structure": {"cell": {"a": 3.91, "c": 7.827}, "sites": [["Rh", "1a", 0, 0, 0], ["Ir", "1b", 0, 0, 0.5], ["Pt", "1c", 0.5, 0.5, 0], ["Pt", "1d", 0.5, 0.5, 0.5], ["Pt", "4i", 0, 0.5, 0.2506]], "relaxed_in": "r²SCAN", "starting_structure": "a calculated one from the Alexandria database"}, "values": {"sites": {"Rh": {"Vzz_1e21_V_per_m2": -0.72, "asymmetry": 0.0}, "Ir": {"Vzz_1e21_V_per_m2": 1.52, "asymmetry": 0.0, "Vzz_axis": "along c", "isotope": "191Ir", "quadrupole_coupling_size_MHz": 29.9, "highest_NQR_line_MHz": 15.0}, "Pt1": {"Vzz_1e21_V_per_m2": null}, "Pt2": {"Vzz_1e21_V_per_m2": null}, "Pt3": {"Vzz_1e21_V_per_m2": null}}}, "ground_state": {"method": "r²SCAN", "program": "dft", "energy_above_hull_meV_per_atom": 51, "magnetic_order": "none"}, "notes_on_the_results": {"notes": ["In 10²¹ V/m², Vzz comes out as −0.75 (asymmetry 0.00) at Pt1, +0.02 (asymmetry 0.00) at Pt2 and −0.62 (asymmetry 0.18) at Pt3. That isn't given as a value, since it changes much with the k-points.", "At Ir, a coarser mesh of k-points changes the gradient by 6%.", "By Löwdin's projections in the DFT code, Ir's d orbitals hold 7.91 electrons, and dxy + dx²−y² − (dxz + dyz)/2 − dz² is +0.02, with z along the axis of Vzz. These counts move charge from anions to cations, so they compare only between sites with like neighbours, and to about 0.03 electron. A positive imbalance makes Vzz more positive, but uneven p orbitals, which aren't counted, often outweigh it.", "The gradient at Ir is less sure than the known error says.", "At Rh, a coarser mesh of k-points may change the gradient by up to a quarter, or by 0.04 × 10²¹ V/m² where it is small."]}, "run_times": {"this_property": ["r²SCAN single point with electric field gradients (8 atoms, 3,150 k-points): 1.9 min on 4 vCPUs (Intel Xeon).", "r²SCAN single point with electric field gradients on a coarser k-mesh as a check (8 atoms, 1,536 k-points): 27 s on 4 vCPUs (Intel Xeon).", "r²SCAN single point (8 atoms, 810 k-points): 41 s on 4 vCPUs (Intel Xeon).", "Together these used 12 vCPU-minutes."]}}